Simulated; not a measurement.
{"formula": "NiPt5Sb", "space_group": "P4/mmm", "property": "relaxed structure and formation energy", "method": {"name": "r²SCAN", "program": "our DFT code", "known_error": "On magnetic metals in our tests, it missed measured formation enthalpies by 0.08 eV per atom and volumes by 2% on average. Its competing phases and elements may have used any of our builds. Put on one zero, their energies agreed within 0.13 meV per atom in nine of ten, but about one magnetic run in fifty ended in another state."}, "notes": ["A learned potential took the relaxation's first steps, and DFT finished it. No distortion of lower symmetry was looked for, except any that an order of spins or orbitals brings, so the crystal may be unstable against one.", "The values with spin–orbit coupling rest on a further run, with no atom moved and the spins started along c. All the others leave it out. In our tests on six compounds, our DFT code and VASP differed by 0.01 eV per atom on average in the coupling's effect on the formation energy.", "The hull is built from a list of measured and predicted phases of these elements, in the same method. Most of those were relaxed by a learned potential and then loosely by DFT, which in a few left the potential's cell as it was.", "In our tests the cohesive energies of 22 transition metals missed by 0.4 eV per atom on average, and a compound carries its elements' errors in proportion.", "The states at the Fermi level are averaged over about 0.1 eV.", "A label such as Pt1 counts that element's sites, in the structure's order.", "The formation energy is relative to ferromagnetic fcc Ni, fcc Pt and rhombohedral Sb.", "Our list of phases has no other structure of this formula, so none was compared.", "r²SCAN can give a metal moments that are too large, or that the real one lacks, and can choose the wrong order."], "values": {"formation_energy_eV_per_atom": -0.179, "energy_above_hull_meV_per_atom": 27, "cohesive_energy_eV_per_atom": 5.27, "band_gap_eV": 0.0, "states_at_fermi_level_per_eV_per_atom": 0.6, "unenhanced_sommerfeld_coefficient_mJ_per_K2_per_mol_of_atoms": 1.41, "density_g_per_cm3": 16.61, "volume_Å3_per_atom": 16.51, "magnetic_order": "antiferromagnetic", "kind_of_order_is_decided_in_this_method": true, "net_moment_μB_per_formula_unit": 0.0, "formation_energy_with_spin_orbit_eV_per_atom": -0.149, "band_gap_with_spin_orbit_eV": 0.0, "states_at_fermi_level_with_spin_orbit_per_eV_per_atom": 0.65, "dimensions_of_bonding": 3, "is_polar": false, "nearest_neighbours_Å": {"Pt–Sb": 2.7, "Ni–Pt": 2.74}, "neighbours": {"Ni": "12 Pt (4 at 2.74 and 8 at 2.76 Å) [cuboctahedron]", "Pt1": "4 Ni at 2.74 Å and 8 Pt at 2.76 Å [cuboctahedron]", "Pt2": "2 Sb at 2.70 Å, 6 Pt (4 at 2.74 and 2 at 2.76 Å) and 2 Ni at 2.76 Å", "Sb": "8 Pt at 2.70 Å [distorted cube]"}, "shortest_distances_of_other_pairs_Å": {"Ni–Ni": 3.88, "Sb–Sb": 3.88}, "lowest_mixture_of_other_formulas": [{"formula": "Pt5Sb2", "space_group": "Cmcm", "share_of_atoms": 0.5, "formation_energy_eV_per_atom": -0.302, "structure_is_by_analogy": true}, {"formula": "NiPt2", "space_group": "I4/mmm", "share_of_atoms": 0.286, "formation_energy_eV_per_atom": -0.125, "structure_is_from": "Alexandria"}, {"formula": "Ni2Pt7", "space_group": "P-31m", "share_of_atoms": 0.214, "formation_energy_eV_per_atom": -0.093, "structure_is_from": "Alexandria"}], "energy_above_that_mixture_meV_per_atom": 27}, "structure": {"cell": {"a": 3.876, "c": 7.691}, "sites": [["Ni", "1a", 0, 0, 0], ["Pt", "1c", 0.5, 0.5, 0], ["Pt", "4i", 0, 0.5, 0.2551], ["Sb", "1d", 0.5, 0.5, 0.5]], "relaxed_in": "r²SCAN", "before_relaxation": {"source": "a calculated one from the Alexandria database", "space_group": "P4/mmm", "cell": {"a": 3.894, "c": 7.775}, "sites": [["Ni", "1a", 0, 0, 0], ["Pt", "1c", 0.5, 0.5, 0], ["Pt", "4i", 0, 0.5, 0.2535], ["Sb", "1d", 0.5, 0.5, 0.5]]}}, "notes_on_the_results": {"notes": ["The relaxed crystal is itself among the listed phases, one from Alexandria."]}, "run_times": {"relaxation_and_ground_state": ["The learned potential PET-OMat, first guess at the structure, which DFT may not use (7 atoms): 7 s on 4 vCPUs (Intel Xeon).", "Our DFT code, r²SCAN single point, 10 runs (spin-polarised): from 19 s (7 atoms, 72 k-points) to 70 s (7 atoms, 810 k-points) on 4 vCPUs (AMD EPYC), summing to 6.3 min.", "Our DFT code, r²SCAN relaxation, 2 runs (7 atoms, spin-polarised, 5 steps): 53 s (384 k-points) and 88 s (810 k-points) on 16 vCPUs (AMD EPYC).", "Our DFT code, r²SCAN single point (7 atoms, 384 k-points, light settings): 8 s on 4 vCPUs (AMD EPYC).", "Our DFT code, r²SCAN single point, 6 runs (spin-polarised): from 17 s (14 atoms, 192 k-points, light settings) to 2.1 min (28 atoms, 200 k-points) on 16 vCPUs (AMD EPYC), summing to 5.0 min.", "Our DFT code, r²SCAN relaxation, 4 runs (spin-polarised): from 25 s (14 atoms, 160 k-points, 5 steps) to 60 s (28 atoms, 80 k-points, 4 steps) on 16 vCPUs (AMD EPYC), summing to 2.8 min.", "Our DFT code, r²SCAN single point with band energies (14 atoms, 400 k-points, bands at 190 k-points, spin-polarised): 71 s on 16 vCPUs (AMD EPYC).", "Our DFT code, r²SCAN single point with density of states (14 atoms, 108 k-points, 864-point k-mesh for the density of states, spin-polarised): 34 s on 16 vCPUs (AMD EPYC).", "Our DFT code, r²SCAN+SOC single point with density of states (14 atoms, 108 k-points, 864-point k-mesh for the density of states): 1.7 min on 16 vCPUs (AMD EPYC).", "Together these used 4.0 vCPU-hours."]}}